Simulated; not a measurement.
{"formula": "CdSbP", "space_group": "C2", "property": "point defect", "of": {"defect": "P vacancy"}, "method": {"name": "HSE06 supercell at one k-point, with the atoms held where r²SCAN+rVV10 left them after a search in PBEsol, and corrected for its size", "program": "VASP 6.6.1, with our DFT code for the band gap and the permittivities, and pydefect 0.10.1 for the correction"}, "notes": ["Charges from +3 to −1 were calculated, in a supercell of 48 atoms whose images lie 11.5 Å apart. There, at one mean-value k-point, away from Γ, VASP relaxed 14 defect structures with PBEsol, and then, with r²SCAN+rVV10, the best at each charge that the defect held. A relaxation stops, often at its first step in the second functional, once it is predicted to gain under 4 meV more in the first or 8 meV in the second, and that gain is counted. One that runs out of steps may have up to 50 meV left. The size correction (after Kumagai and Oba) uses a static permittivity of 19 to 24 by axis.", "VASP then ran HSE06 on three of the defect's structures and on the perfect cell, with the atoms held. Those are the states that were stable in r²SCAN or might become so, and the hybrid hasn't tested any other charge. The valence-band top is the perfect cell's highest level, moved by r²SCAN's step from its k-point to the true top, and the gap of 0.7 eV is HSE06's by our DFT code. These values leave out spin–orbit coupling, which hardly changes the ground state's gap.", "Only the nearest neighbours are listed, so longer bonds may be left out.", "A shallow level's depth isn't the hybrid's own, since the model takes its mass and permittivity from the study in r²SCAN."], "caution": "The crystal's structure or ground state is in some doubt; see the notes after the results.", "values": {"host_band_gap_eV": 0.71, "stable_charges": [1, 0], "transition_levels": [{"charges": "+1/0", "above_valence_band_eV": 0.71, "below_conduction_band_eV": 0.0, "kind": "shallow donor"}]}, "structure": {"cell": {"a": 4.75, "b": 11.494, "c": 6.212, "beta": 111.72}, "sites": [["Cd", "2a", 0, 0, 0], ["Cd", "2b", 0, 0.3053, 0.5], ["Sb", "4c", 0.0273, 0.6653, 0.7815], ["P", "4c", 0.1934, 0.358, 0.1681]], "relaxed_in": "r²SCAN+rVV10", "starting_structure": "a calculated one from the Alexandria database"}, "ground_state": {"method": "r²SCAN+rVV10", "program": "our DFT code", "energy_above_hull_meV_per_atom": 64, "magnetic_order": "none"}, "repeats": [{"of": "the study of a defect in HSE06", "report": ["Our DFT code repeated one HSE06 run for each charge that counts, on the structure that was picked from VASP's runs, with its own PAW files. Counting from the valence-band top, it has (+1/0) shallow, under 0.01 eV from the conduction-band bottom by a hydrogen-like model (shallow, under 0.01 eV from the conduction-band bottom by a hydrogen-like model). VASP's values are in brackets. Any hydrogen-like estimate comes from our DFT code's own mass. The gap, the step from the supercell's k-point to the true valence-band top and the permittivity weren't repeated. Our DFT code's orbitals weren't examined, so VASP's runs decide which states count. A shallow level is a hydrogen-like estimate, and the search for a deeper state wasn't repeated.", "VASP finds no acceptor level, and the states that our DFT code repeated give none."], "run_times": {"this_calculation": ["Our DFT code, HSE06 single point, 4 runs (1 k-point): from 74 s (48 atoms) to 2.7 min (47 atoms, spin-polarised) on 16 vCPUs (Intel Xeon), summing to 6.5 min.", "pydefect, finite-size charge corrections, 2 runs: 2 to 3 s each on 4 vCPUs (AMD EPYC).", "Our DFT code, r²SCAN+rVV10 single point with band energies (6 atoms, 180 k-points, bands at 26 k-points): 20 s on 4 vCPUs (Intel Xeon).", "Together these used 1.8 vCPU-hours."]}}], "notes_on_the_results": {"notes": ["As the Fermi level rises through the gap, the defect's charge goes from +1 to 0. (+1/0) is shallow: no deeper state of its electron was found, and a hydrogen-like model with a calculated band mass of 0.24 free-electron masses binds it by under 0.01 eV. No negative state was found to be stable in the gap (though the crossing (+1/−1) lies only 0.32 eV inside the conduction band).", "Counting from the valence-band top, the study from r²SCAN+rVV10's energies, in the same gap, has (+1/0) shallow, under 0.01 eV from the conduction-band bottom by a hydrogen-like model.", "At a charge of +1, one Sb atom nearby moves 1.0 Å towards the site, and then has 1 P at 2.62 Å, 1 Sb at 2.87 Å and 2 Cd at 2.98 to 3.11 Å.", "The remaining notes are on the crystal's structure and ground state.", "In r²SCAN+rVV10, a gap as narrow as this crystal's is often half the real one, or less."], "on_the_method": {"known_error": "This sort of defect wasn't checked systematically, but donors' levels deeper than 0.1 eV were 0.3 eV from measured ones on average, and anion vacancies' 0.5 eV."}}, "run_times": {"this_property": ["Our DFT code, r²SCAN single point, 2 runs (6 atoms): 9 s (60 k-points) and 45 s (240 k-points) on 4 vCPUs.", "Our DFT code, r²SCAN single point with band energies, 4 runs (6 atoms, 160 k-points): from 8 s (bands at 20 k-points) to 34 s (bands at 244 k-points) on 4 vCPUs (Intel Xeon), summing to 75 s.", "Our DFT code, HSE06 single point with band energies (6 atoms, 108 k-points, bands at 7 k-points): 2.8 min on 16 vCPUs (Intel Xeon).", "Our DFT code, r²SCAN single point with band energies (6 atoms, 180 k-points, bands at 4 k-points): 12 s on 4 vCPUs (Intel Xeon).", "Our DFT code, r²SCAN DFPT Γ-point phonons, permittivity and Born charges with their ground state (6 atoms, 160 k-points, 1,089-point k-mesh for the density and further k-points of its own for the field's response): 6.4 min on 16 vCPUs (Intel Xeon).", "pydefect, finite-size charge corrections, 15 runs: 2 to 3 s each on 4 vCPUs (Intel Xeon), summing to 31 s.", "Its runs, timed or not, include those on the perfect crystal, and the semilocal search for the defect's structures."]}}